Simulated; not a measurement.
{"formula": "Tl2Te3", "space_group": "Cc", "property": "relaxed structure and ground state", "method": {"name": "r²SCAN0", "program": "dft", "in_general": "The crystal is relaxed with density functional theory in a plane-wave PAW code, using r²SCAN0, a hybrid of r²SCAN with a quarter of exact exchange, with spin. DFT starts from a learned potential's guess (PET-MAD or PET-OMat) where that lies near the starting structure, and from the starting structure too where the guess goes far. A few collinear magnetic orders are tried wherever a moment survives, and the relaxation keeps the starting symmetry unless such an order lowers it. All this is at 0 K, for perfectly ordered crystals, without zero-point energy, spin–orbit coupling, a Hubbard U or long-range dispersion forces. Here r²SCAN relaxes each crystal first and searches its magnetic orders. r²SCAN0 then relaxes it again on a coarser k-mesh, and its energy is corrected to the usual mesh by the change that r²SCAN shows between the two. In HSE06, where we tested it, that leaves an error of about 2 meV per atom in an insulator, and up to 20 in a metal. Where both functionals give a crystal no moments and a gap of over 0.15 eV, and r²SCAN shows that the coarser mesh displaces its structure, that is corrected in the same way.", "caveats": ["Spin–orbit coupling, which is left out, may narrow this gap. In our tests on 202 insulators with thallium, pooled over methods from PBE and r²SCAN to hybrids and G₀W₀, it took 0.15 eV off the gap in the median, and up to 1.0."]}, "values": {"volume_Å3_per_atom": 37.18, "density_g_per_cm3": 7.07, "formation_energy_eV_per_atom": -0.231, "band_gap_eV": 1.69, "least_direct_gap_eV": 2.08, "magnetic_order": "none"}, "structure": {"cell": {"a": 12.139, "b": 6.893, "c": 10.62, "beta": 123.2}, "sites": [["Tl", "4a", 0, -0.0039, 0], ["Tl", "4a", 0.072, 0.4139, 0.7544], ["Te", "4a", 0.2769, 0.2415, 0.5435], ["Te", "4a", 0.2917, 0.3678, 0.141], ["Te", "4a", 0.3335, 0.0563, 0.8023]], "relaxed_in": "r²SCAN0", "starting_structure": "a calculated one from the Materials Project", "before_relaxation": {"space_group": "Cc", "cell": {"a": 12.097, "b": 6.817, "c": 10.457, "beta": 122.33}, "sites": [["Tl", "4a", 0, 0.005, 0], ["Tl", "4a", 0.0784, 0.4161, 0.7489], ["Te", "4a", 0.2714, 0.2302, 0.5261], ["Te", "4a", 0.2907, 0.3603, 0.1401], ["Te", "4a", 0.3293, 0.0441, 0.7971]]}}, "notes_on_the_results": {"notes": ["Relaxed Tl₂Te₃: space group Cc, 10 atoms in the primitive cell, 37.18 Å³ per atom, 7.07 g/cm³", "Neighbours: Tl1 has 7 Te at 3.35 to 3.94 Å and 1 Tl at 3.67 Å [2 more Te at 4.33 to 4.42 Å]. Tl2 has 7 Te at 3.35 to 3.83 Å and 1 Tl at 3.67 Å [1 more Te at 4.03 Å]. Te1 has 2 Te at 2.76 and 2.86 Å (98° apart) and 4 Tl at 3.49 to 3.76 Å. Te2 has 2 Te at 2.86 and 3.28 Å and 6 Tl at 3.35 to 3.94 Å. Te3 has 2 Te at 2.76 and 3.28 Å and 4 Tl at 3.35 to 3.83 Å.", "DFT ends in this structure both from the starting structure and from a learned potential's guess.", "Formation energy: −0.231 eV per atom, from hcp Tl (space group P6_3/mmc) and trigonal Te (space group P3_121).", "Magnetism: no moments.", "r²SCAN had relaxed the crystal to 36.59 Å³ per atom.", "Band gap (r²SCAN0): 1.69 eV, indirect, from a point near k = (0.5, 0, −0.6) to a point near k = (0, 0.38, 0.01). The least direct gap is 2.08 eV, at a point near k = (0.04, 0.54, 0). Spin–orbit coupling, which is left out, may narrow this gap. In our tests on 202 insulators with thallium, pooled over methods from PBE and r²SCAN to hybrids and G₀W₀, it took 0.15 eV off the gap in the median, and up to 1.0. On this structure r²SCAN's gap is 0.72 eV, and its least direct gap is 0.98 eV. Here k is in the reciprocal axes of the conventional cell."]}, "run_times": {"this_calculation": ["r²SCAN single point, 4 runs (10 atoms): from 9 s (30 k-points) to 22 s (144 k-points) on 4 vCPUs (AMD EPYC), summing to 70 s.", "r²SCAN relaxation, 4 runs (10 atoms): from 5 s (36 k-points, 2 steps) to 46 s (63 k-points, 11 steps) on 16 vCPUs, summing to 68 s.", "r²SCAN0 relaxation (10 atoms, 30 k-points, 9 steps): 1.9 min on 16 vCPUs (AMD EPYC).", "r²SCAN single point with band energies, 2 runs (10 atoms, 60 k-points): 8 s (bands at 42 k-points) and 40 s (bands at 115 k-points) on 16 vCPUs.", "r²SCAN single point with band energies (10 atoms, 60 k-points, bands at 30 k-points): 18 s on 4 vCPUs (AMD EPYC).", "r²SCAN0 single point (10 atoms, 48 k-points): 61 s on 16 vCPUs (Intel Xeon).", "r²SCAN0 single point with band energies (10 atoms, 48 k-points, bands at 4 k-points): 74 s on 16 vCPUs (AMD EPYC).", "Together these used 1.7 vCPU-hours."]}}